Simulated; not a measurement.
{"formula": "TlAgHgCl5", "space_group": "C2/c", "property": "plasma frequency and Fermi velocity", "method": {"name": "r²SCAN+rVV10", "program": "The DFT code and BoltzTraP2 26.3.1", "known_error": "In our tests on 28 metals, its plasma frequencies missed the measured ones by 13% in the median and were mostly too high, most of all in the magnets Fe and FeSn, at 1.7 and 2.6 times the measured."}, "notes": ["BoltzTraP2 interpolated the bands from 650 irreducible k-points. The sums over the Fermi surface are at 300 K, without spin–orbit coupling. The plasma frequency is Drude's, unscreened. All electrons are taken to have one mean free path λ, which isn't calculated. Correlations that make electrons heavier are left out.", "These are the figures of the magnetic order that is given, and can change much with that order.", "The remaining notes are on the crystal's structure and ground state.", "Without a U, r²SCAN+rVV10 can turn an insulating oxide or halide with moments into a metal.", "r²SCAN+rVV10 can give a metal moments that are too large, or that the real one lacks, and can choose the wrong order."], "caution": "Some of these results are doubtful; see the notes after them.", "values": {"plasma_frequency_eV": 0.45, "rms_fermi_velocity_1e5_m_per_s": 1.51, "resistivity_times_mean_free_path_1e-16_ohm_m2": 403, "lowest_plasma_frequency_eV": 0.18, "highest_plasma_frequency_eV": 0.6, "resistivity_times_mean_free_path_along_best_axis_1e-16_ohm_m2": 245, "resistivity_times_mean_free_path_along_worst_axis_1e-16_ohm_m2": null}, "structure": {"cell": {"a": 7.981, "b": 12.804, "c": 9.278, "beta": 109.43}, "sites": [["Tl", "4e", 0, 0.3229, 0.25], ["Ag", "4a", 0, 0, 0], ["Hg", "4e", 0, 0.662, 0.25], ["Cl", "4e", 0, 0.0664, 0.25], ["Cl", "8f", 0.0855, 0.2167, 0.5794], ["Cl", "8f", 0.1825, 0.4655, 0.9512]], "relaxed_in": "r²SCAN+rVV10", "starting_structure": "a calculated one from the Alexandria database"}, "ground_state": {"method": "r²SCAN+rVV10", "program": "dft", "energy_above_hull_meV_per_atom": 84, "magnetic_order": "antiferromagnetic", "kind_of_order_is_decided_in_this_method": false}, "notes_on_the_results": {"notes": ["The plasma frequency is 0.60 eV at 2° from c, 0.47 at 2° from the normal to the bc plane and 0.18 along b, with a root mean square of 0.45. On their own k-mesh, these sums have 0.095 states per eV and atom at the Fermi level.", "The resistivity times λ is 245 × 10⁻¹⁶ Ω m² at 10° from c, 354 at 10° from the normal to the bc plane and 1800 along b, with a harmonic mean of 403. A product of over 999 isn't given as a value, since it is only rough, and the k-mesh's noise can make it far too low.", "A plasma frequency under 0.2 eV may be mostly the k-mesh's noise.", "In this method it has few carriers, whose number rests on a slight overlap of the bands, so these figures are only rough.", "The remaining notes are on the crystal's structure and ground state.", "The magnetic order is undecided, since the lowest states are too close to rank with confidence."]}, "run_times": {"this_property": ["r²SCAN+rVV10 single point with band energies, 6 runs (16 atoms, 245 k-points, spin-polarised): from 52 s (bands at 325 k-points) to 2.2 min (bands at 320 k-points) on 16 vCPUs, summing to 10 min.", "BoltzTraP2, band interpolation and Boltzmann transport, 3 runs (16 atoms, 6 bands): from 4 s (92 irreducible k-points) to 5 s (650 irreducible k-points) on 4 vCPUs (AMD EPYC), summing to 13 s.", "Together these used 2.7 vCPU-hours."]}}